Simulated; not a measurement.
{"formula": "InVO4", "space_group": "P2/c", "property": "point defect", "of": {"defect": "Eu on In's site"}, "method": {"name": "r²SCAN supercell at one k-point, searched from several starting structures in PBEsol, relaxed in VASP, given its energies by single points in our DFT code, corrected for its size, and set against HSE06's band edges", "program": "VASP 6.6.1 for the supercells' structures, with our DFT code for their energies, our DFT code for the band edges and the permittivity, and pydefect 0.10.1 for the correction", "known_error": "Levels of a 4f shell weren't checked against measurement, but in r²SCAN Eu's lay 1.1 and 2.9 eV nearer the valence band, in two crystals, than an empirical model of spectra puts them; formation energies were 0.5 eV off for Schottky and Frenkel pairs, nearly all in halides, and a like calculation of neutral oxygen vacancies was 0.8 eV off. All those tests but the oxygen vacancies' had VASP's energies for the supercells, and not our DFT code's. The cells weren't relaxed again in our DFT code, which would usually change the energies only slightly."}, "notes": ["Charges from +2 to −2 were calculated, in a supercell of 96 atoms whose images lie 11.0 Å apart. There, at one mean-value k-point, away from Γ, VASP relaxed 17 defect structures with PBEsol, and then, with r²SCAN, the best at each charge that the defect held. A relaxation stops, often at its first step in the second functional, once it is predicted to gain under 4 meV more in the first or 8 meV in the second, and that gain is counted. One that runs out of steps may have up to 50 meV left. The size correction (after Kumagai and Oba) uses a static permittivity of 19 to 47 by axis.", "Where Eu has a partly filled d or f shell, its levels are less sure, since r²SCAN misplaces such a shell. Spin–orbit coupling is left out, though it is strong in the f shell of Eu.", "O₂ is taken as no richer than at 1000 K and 1 bar, and all else is at 0 K.", "The remaining notes are on the crystal's structure and ground state.", "A real form can lie above another if it is made at high pressure or temperature. DFT can also misrank two forms, as r²SCAN puts rutile above anatase, and hcp Co above bcc.", "The gap in r²SCAN is typically 20 to 30% too narrow, by our tests."], "caution": "Some of these results are doubtful; see the notes after them.", "values": {"host_band_gap_eV": 3.04, "stable_charges": [0, -1], "further_charges_may_be_stable": true, "transition_levels": [{"charges": "0/-1", "above_valence_band_eV": null, "below_conduction_band_eV": null}], "formation_energy_with_fermi_level_at_valence_band_top_eV": {"+1": 1.02, "0": 0.99, "-1": null}, "formation_energy_with_fermi_level_in_mid_gap_eV": 0.99, "growth_for_these_energies": {"favours_the_defect": "most", "chemical_potentials_from_elements_at_0_K_eV": {"Eu": -7.44, "In": -2.98}, "in_equilibrium_with": ["the phases into which the crystal would decompose, in its place", "solid In₂O₃ from the Materials Project", "solid InV₃O₉ from Alexandria", "solid EuVO₄ from the Materials Project"]}, "unpaired_electrons": {"0": 6, "-1": 7}}, "structure": {"cell": {"a": 4.737, "b": 5.632, "c": 4.942, "beta": 92.15}, "sites": [["In", "2e", 0, 0.2005, 0.25], ["V", "2f", 0.5, 0.6809, 0.25], ["O", "4g", 0.2515, 0.1235, 0.611], ["O", "4g", 0.2897, 0.4032, 0.0441]], "relaxed_in": "r²SCAN", "starting_structure": "a calculated one from the Materials Project"}, "ground_state": {"method": "r²SCAN", "program": "our DFT code", "energy_above_hull_meV_per_atom": 57, "magnetic_order": "none"}, "notes_on_the_results": {"notes": ["Aligned by the mean electrostatic potential, HSE06's valence-band top lies 0.66 eV below r²SCAN's, and its conduction-band bottom 0.43 eV above r²SCAN's, whose gap is 1.94 eV with the supercell's settings. Unless it is said below, a deep level stays put while those edges move, so its depth changes by that edge's shift.", "The formation energies and levels are from single points in our DFT code with r²SCAN, at the same k-point, on the structures that VASP relaxed: the perfect cell's and the defect's at charges of +1, 0 and −1. The elements' energies are our DFT code's too, as the chemical potentials are. The structures, the spins, the orbitals that decide which states count and the relaxation that follows a capture are VASP's. So are r²SCAN's own gap and band edges above. Any other structure's energy is VASP's, plus the two codes' difference at the nearest of those charges.", "No positive state was found to be stable in the gap (though the crossing (+1/0) lies only 0.03 eV inside the valence band). At a charge of −1 the electron has a wide orbital made of the band's own states, so that electron's energy is counted from the conduction-band bottom, and moves with it from r²SCAN to HSE06. It isn't clear whether one of its orbitals shifts with a band edge from r²SCAN to HSE06, which leaves its acceptor level (between 2.42 and 2.85 eV above the valence-band top) unsettled.", "At a charge of 0, with six unpaired electrons and 97% of the atoms' spin on one Eu, it has 6 O at 2.17 to 2.46 Å, where In had 6 O at 2.08 to 2.30 Å. At a charge of −1, with seven unpaired electrons and 83% of the atoms' spin on one Eu, it has 6 O at 2.20 to 2.47 Å, where In had 6 O at 2.08 to 2.30 Å.", "These energies put the crystal 12 meV per atom above its competing phases of other formulas, which is within the functional's error, so it is taken as level with them, which narrows the chemical potentials' range or fixes them.", "At a charge of −1 the defect can capture a hole from the valence-band top, which frees 2.85 eV. Its luminescence isn't settled, since its level (0/−1) turns on whether one of its orbitals moves with a band edge, which is in doubt, so these numbers are only for information. The atoms then move, by 0.5 amu^½ Å in mass-weighted distance, and give 0.27 eV to phonons, so the emission peaks at 2.58 eV. Of that relaxation, 0.18 eV is the correction for the cell's size, mostly for the ions' polarisation beyond it. The motion and its forces are only those within the cell. By the forces that set off that motion, the phonons' mean energy is 82 meV, and so the Huang–Rhys factor is 3.3. That makes the band 0.35 eV wide at half its height in the cold, and 0.37 eV at 300 K. The two states' parabolas cross 6.2 eV up, which is the classical barrier to capture without light. Any error in HSE06's gap passes into these energies.", "These numbers aren't settled, and are only for information. With the Fermi level at the valence-band top, the formation energy came out at 3.84 eV at a charge of −1. Counted from the valence-band top, the runs put the level (0/−1) at 2.85 eV.", "At a charge of +1, where it isn't stable, the last carriers may be the band's own, which only so small a cell holds near the defect. Each charge's spin was set by Hund's rule. An electron that might trap itself beside it wasn't sought. Only the nearest neighbours are listed, so longer bonds may be left out. In such a compound of V, HSE06's gap may be too wide as well as too narrow, and the levels' depths err with it. The edges' error also passes into the formation energies of charged states, and of those with a shallow or localised carrier.", "The remaining notes are on the crystal's structure and ground state.", "The crystal lies 57 meV per atom above another structure of this formula, a measured one (COD 2106117) in space group Cmcm."]}, "run_times": {"this_property": ["Our DFT code, r²SCAN single point, 5 runs: from 10 s (12 atoms, 72 k-points) to 3.4 min (96 atoms, 1 k-point, spin-polarised) on 4 vCPUs, summing to 8.8 min.", "Our DFT code, HSE06 single point with band energies (12 atoms, 72 k-points, bands at 2 k-points): 41 s on 16 vCPUs (AMD EPYC).", "Our DFT code, r²SCAN single point with band energies (12 atoms, 160 k-points, bands at 4 k-points): 9 s on 4 vCPUs (AMD EPYC).", "Our DFT code, r²SCAN DFPT Γ-point phonons, permittivity and Born charges with their ground state (12 atoms, 108 k-points, further k-points of its own for the field's response): 29 s on 16 vCPUs (AMD EPYC).", "pydefect, finite-size charge corrections, 20 runs: 1 to 3 s each on 4 vCPUs, summing to 46 s.", "Its runs, timed or not, include those on the perfect crystal, and any on an element, but not those behind its hull of competing phases."]}}